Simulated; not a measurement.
{"formula": "Sb2AsTe", "space_group": "R-3m", "property": "Bader charges", "method": {"name": "r²SCAN+rVV10, with Bader's analysis of the density", "program": "our DFT code", "known_error": "In our tests on over 100 crystals, our DFT code's and VASP's mean charges of an element differed by 0.01 e in the median, and by about 0.3 e at most, in perchlorates, where our DFT code's match a calculation with all the electrons."}, "notes": ["A Bader charge is not an oxidation state: in a salt it's usually smaller, and in an alloy it also counts how the atoms share the space.", "Our own script averages the atoms' charges, and gives any maximum of the density on a bond between two like atoms of a non-metal or metalloid to those atoms.", "Electrons between the atoms, as in an electride, count as an atom's unless the density has a maximum there.", "The values leave out spin–orbit coupling."], "values": {"mean_charges_e": {"Sb": 0.37, "As": -0.45, "Te": -0.3}, "mean_basin_volumes_Å3": {"Sb": 26.5, "As": 24.4, "Te": 32.0}}, "structure": {"cell": {"a": 4.245, "c": 21.021}, "sites": [["Sb", "6c", 0, 0, 0.2587], ["As", "3a", 0, 0, 0], ["Te", "3b", 0, 0, 0.5]], "relaxed_in": "r²SCAN+rVV10", "starting_structure": "a calculated one from the Alexandria database"}, "ground_state": {"method": "r²SCAN+rVV10", "program": "our DFT code", "energy_above_hull_meV_per_atom": 106, "magnetic_order": "none"}, "run_times": {"this_property": ["Our DFT code, r²SCAN+rVV10 single point with Bader charges (4 atoms, 2,048 k-points): 27 s on 4 vCPUs (AMD EPYC)."]}}